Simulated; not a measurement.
{"formula": "NaLi2LaBr6", "space_group": "R3", "property": "orbital make-up of the electronic states", "method": {"name": "r²SCAN+rVV10, with Löwdin's projections of the states", "program": "our DFT code", "known_error": "In our tests on 61 crystals, our DFT code and VASP agreed within 0.05 eV on a centre and 1 point on a share nine times in ten, but another choice of orbitals often changes a share by 10 to 60% of itself, and typically moves a centre by 0.1 eV, or by 0.3 for an early metal's d and 0.7 for a metal's p."}, "notes": ["Our DFT code projects the states on free atoms' orbitals, made orthogonal by Löwdin's method, and our own script averages over energy, so counts and shares are approximate.", "A shell's centre is the mean energy of the middle 80% of its filled states, over all its element's atoms, and its marks are the means around their 10% and 90% points. Its count includes its share of the bonds, so a formally empty shell has one too.", "Energies are from the valence-band top, and states are counted down to −12 eV, or −17 for La 5d and Br 4p. A shell may have gaps between its marks, so its centre is a mean and needn't be a level. Weight in a distant band can pull a mark far out, and the centre too.", "The shares of the highest filled and the lowest empty state are means over any states that are degenerate with them. Those within 0.3 eV can differ, since a flatter band nearby can outweigh that state.", "The rest of the states lies in shells that aren't named, such as most elements' outer s, or in no orbital, as between the atoms. Most metals' empty p shells aren't projected on, so their neighbours' counts and shares take in part of that weight.", "The d shell of La is wide enough to take in part of the neighbours' states, so its weight in the filled states can be too high.", "The f shell of La is empty in the free atom, so its count is mixed in from other states, and its weight in the filled states depends much on the projection.", "r²SCAN puts the empty f levels of La too low, so their share of the lowest empty states can be too high.", "These states are calculated without spin–orbit coupling, which would split Br 4p.", "The remaining notes are on the crystal's structure and ground state.", "The gap of a halide in r²SCAN+rVV10 is typically 25 to 35% too narrow, by our tests."], "values": {"filled_shells": {"La 5d": {"electrons_per_atom": 1.6, "centre_eV": null, "lower_mark_eV": null, "upper_mark_eV": -0.7}, "La 4f": {"electrons_per_atom": 0.2, "centre_eV": -0.69, "lower_mark_eV": -1.7, "upper_mark_eV": -0.2}, "Br 4p": {"electrons_per_atom": 5.6, "centre_eV": -1.08, "lower_mark_eV": -2.2, "upper_mark_eV": -0.2}}, "shares_within_0.3_eV_of_the_valence_band_top_percent": {"Br 4p": 97, "La 4f": 1, "La 5d": 1, "the rest": 1}, "shares_within_0.3_eV_of_the_conduction_band_bottom_percent": {"La 4f": 97, "Br 4p": 1, "La 5d": 1, "the rest": 1}, "shares_of_the_highest_filled_state_percent": {"Br 4p": 97, "La 4f": 2, "the rest": 1}, "shares_of_the_lowest_empty_state_percent": {"La 4f": 99, "the rest": 1}}, "structure": {"cell": {"a": 7.115, "c": 19.197}, "sites": [["Na", "3a", 0, 0, 0], ["Li", "3a", 0, 0, 0.2007], ["Li", "3a", 0, 0, 0.7006], ["La", "3a", 0, 0, 0.5041], ["Br", "9b", 0.0427, 0.3407, 0.7725], ["Br", "9b", 0.0427, 0.7039, 0.2734]], "relaxed_in": "r²SCAN+rVV10", "starting_structure": "a calculated one from the Alexandria database"}, "ground_state": {"method": "r²SCAN+rVV10", "program": "our DFT code", "energy_above_hull_meV_per_atom": 53, "magnetic_order": "none"}, "notes_on_the_results": {"notes": ["Part of La 5d lies far down, among the s bands, which pull its lower mark down to −12.8 eV, and can pull its centre too, which comes out at −2.71 eV, so neither is given as a value."]}, "run_times": {"this_property": ["Our DFT code, r²SCAN+rVV10 single point with density of states (10 atoms, 5×5×5 k-mesh, 10×10×10 k-mesh for the density of states): 29 s on 16 vCPUs (Intel Xeon)."]}}